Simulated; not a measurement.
{"formula": "Cs2Mg3Te4", "space_group": "Ibam", "property": "orbital make-up of the electronic states", "method": {"name": "r²SCAN+rVV10, with Löwdin's projections of the states", "program": "our DFT code", "known_error": "In our tests on 61 crystals, our DFT code and VASP agreed within 0.05 eV on a centre and 1 point on a share nine times in ten, but another choice of orbitals often changes a share by 10 to 60% of itself, and typically moves a centre by 0.1 eV, or by 0.3 for an early metal's d and 0.7 for a metal's p."}, "notes": ["Our DFT code projects the states on free atoms' orbitals, made orthogonal by Löwdin's method, and our own script averages over energy, so counts and shares are approximate.", "A shell's centre is the mean energy of the middle 80% of its filled states, over all its element's atoms, and its marks are the means around their 10% and 90% points. Its count includes its share of the bonds, so a formally empty shell has one too.", "Energies are from the valence-band top, and states are counted down to −17 eV. A shell may have gaps between its marks, so its centre is a mean and needn't be a level. Weight in a distant band can pull a mark far out, and the centre too.", "The shares of the highest filled and the lowest empty state are means over any states that are degenerate with them. Those within 0.3 eV can differ, since a flatter band nearby can outweigh that state.", "The empty d shell of Cs isn't projected on, so the other atoms' shares take in part of that weight.", "These states are calculated without spin–orbit coupling, which would split Cs 5p and Te 5p.", "The remaining notes are on the crystal's structure and ground state.", "The gap in r²SCAN+rVV10 is typically 20 to 30% too narrow, by our tests.", "With spin–orbit coupling a gap in r²SCAN+rVV10 is usually too narrow, so it needn't be nearer the real one than the gap without."], "caution": "Some of these results are doubtful; see the notes after them.", "values": {"filled_shells": {"Cs 5p": {"electrons_per_atom": 6.0, "centre_eV": -8.13, "lower_mark_eV": -8.3, "upper_mark_eV": -8.0}, "Te 5s": {"electrons_per_atom": 1.9, "centre_eV": -9.81, "lower_mark_eV": -10.2, "upper_mark_eV": -8.5}, "Te 5p": {"electrons_per_atom": 5.3, "centre_eV": -1.2, "lower_mark_eV": -2.8, "upper_mark_eV": -0.3}}, "shares_within_0.3_eV_of_the_valence_band_top_percent": {"Te 5p": 97, "the rest": 3}, "shares_within_0.3_eV_of_the_conduction_band_bottom_percent": {"Te 5p": 3, "Te 5s": 2, "the rest": 95}, "shares_of_the_highest_filled_state_percent": {"Te 5p": 97, "the rest": 2}, "shares_of_the_lowest_empty_state_percent": {"Te 5s": 3, "Te 5p": 3, "the rest": 95}}, "structure": {"cell": {"a": 6.662, "b": 12.961, "c": 15.572}, "sites": [["Cs", "8j", 0.2315, 0.3792, 0], ["Mg", "4a", 0, 0, 0.25], ["Mg", "8g", 0, 0.2671, 0.25], ["Te", "16k", 0.2265, 0.1311, 0.1451]], "relaxed_in": "r²SCAN+rVV10", "starting_structure": "a calculated one from the Open Quantum Materials Database"}, "ground_state": {"method": "r²SCAN+rVV10", "program": "our DFT code", "energy_above_hull_meV_per_atom": 0, "magnetic_order": "none"}, "notes_on_the_results": {"notes": ["The highest energy at which Cs 5p holds most of the states is −7.97 eV, and the next band begins 4.90 eV above that.", "The rest of the states lies in shells that aren't named, such as most elements' outer s, or in no orbital, as between the atoms. At the conduction-band bottom it is so large that the named shells are a poor description. Most metals' empty p shells aren't projected on, so their neighbours' counts and shares take in part of that weight."]}, "run_times": {"this_property": ["Our DFT code, r²SCAN+rVV10 single point with density of states (18 atoms, 5×5×5 k-mesh, 10×10×10 k-mesh for the density of states): 3.1 min on 16 vCPUs (Intel Xeon)."]}}